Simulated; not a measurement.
{"material": "amorphous Sn₀.₉Zr₀.₁O₂ on AlGaAs₂", "family": "amorphous insulators on silicon, germanium and other cubic channels", "design": {"channel": "AlGaAs2", "host": "Sn", "guest": "Zr", "share": 0.1, "nitrogen": 0}, "what": "one cell of amorphous Sn₀.₉Zr₀.₁O₂", "formula": "Sn33Zr4O74", "method": "Quenched from the melt with the learned potential PET-MAD, which also gave the vibrations, and relaxed with its cell in r²SCAN (our DFT code). The gap with vibrations is from one snapshot, so its difference from the gap at rest is noisy. A gap is at Γ. It passes over one filled level for every 20 anions, and up to as many empty ones that are spread over fewer than ten atoms. The optical permittivity is from r²SCAN in VASP.", "check_against_measurements": {"summary": "This method failed its check, against internal photoemission from one group on 12 channels and photoemission from seven groups on silicon. Between channels, a change in the insulator's conduction edge over the channel's valence edge was 0.68 eV off (root mean square), where 0.5 was allowed and predicting no change gives 0.70. A change of insulator was 0.69 eV off for electrons, against 0.64, and 0.87 for holes, against 0.92. Without silica, both were about twice as far off as predicting no change. Against internal photoemission, the conduction edges of insulators other than silica lay 0.5 eV too low on silicon, on average, and 0.5 eV too high on germanium. Barriers for holes were 0.7 eV too high on average, and Al₂O₃'s and HfO₂'s on silicon 0.9 to 2.3 eV too high. Nine of the alloy channels weren't compared, SiGe among them. The channel's gap, which the barrier for electrons subtracts, is unchecked, as are the density, the permittivity and the bonds.", "properties": {}}, "caveats": ["By our own rule, a cell is partly crystallised if its cations' strongest Bragg peak is over half a perfect crystal's. Glassy ones have 0.15 to 0.4 of it, and some lie between.", "The hybrid's gaps of these glasses can miss those of real films by about 2 eV either way. Silica's is 9.9 eV against a measured 8.9 (Afanas'ev and Stesmans, 2000)."], "quench_ps": 14.7, "partly_crystallised": false, "density_g_cm3": 5.988, "optical_permittivity_zz": 4.03, "gap_ev": {"r2scan": 1.861, "hse06": 2.884, "dielectric_dependent_pbe0": 3.601, "dielectric_dependent_pbe0_with_vibrations": 3.495}, "cations": {"Sn": {"anions_around": 5.697, "median_bond_angstrom": 2.055}, "Zr": {"anions_around": 6.75, "median_bond_angstrom": 2.158}}, "largest_force_left_ev_angstrom": 0.047, "structure_from_learned_potential": {"lattice_angstrom": [[11.489, 0.0, 0.0], [0.0, 11.489, 0.0], [0.0, 0.0, 11.489]], "sites_fractional": [["O", 0.4956, 0.974, 0.2222], ["O", 0.8213, 0.5523, 0.9419], ["O", 0.8651, 0.2878, 0.9222], ["Sn", 0.2251, 0.7724, 0.9655], ["O", 0.7139, 0.5491, 0.7396], ["Zr", 0.5529, 0.8176, 0.7042], ["Sn", 0.1482, 0.9114, 0.7142], ["O", 0.4984, 0.1482, 0.4057], ["O", 0.3325, 0.6307, 0.9526], ["O", 0.8087, 0.3703, 0.6533], ["O", 0.9341, 0.3572, 0.2598], ["O", 0.812, 0.7747, 0.9959], ["O", 0.4679, 0.1583, 0.8254], ["O", 0.9759, 0.9603, 0.7317], ["O", 0.7129, 0.5582, 0.2816], ["Sn", 0.4793, 0.3089, 0.4797], ["Sn", 0.7914, 0.4118, 0.8309], ["Zr", 0.2297, 0.1218, 0.9507], ["O", 0.9533, 0.5833, 0.1484], ["Sn", 0.3296, 0.3376, 0.2116], ["O", 0.3314, 0.8272, 0.1042], ["Sn", 0.51, 0.0163, 0.9346], ["Sn", 0.6278, 0.1545, 0.7301], ["Sn", 0.0602, 0.2431, 0.3544], ["O", 0.6736, 0.6668, 0.5355], ["O", 0.9808, 0.4513, 0.7786], ["O", 0.3988, 0.3422, 0.6277], ["O", 0.9422, 0.2341, 0.4847], ["Sn", 0.823, 0.9734, 0.8174], ["O", 0.5911, 0.4513, 0.9897], ["O", 0.6242, 0.2255, 0.5733], ["O", 0.843, 0.0291, 0.497], ["Sn", 0.9524, 0.1083, 0.6125], ["O", 0.2031, 0.2699, 0.8591], ["O", 0.019, 0.2459, 0.699], ["O", 0.1553, 0.3041, 0.2217], ["Zr", 0.8904, 0.5674, 0.3243], ["O", 0.9461, 0.7057, 0.8171], ["Sn", 0.8199, 0.2198, 0.2175], ["O", 0.8673, 0.49, 0.4784], ["O", 0.4566, 0.9026, 0.8109], ["Sn", 0.3741, 0.498, 0.691], ["O", 0.4734, 0.8083, 0.5548], ["O", 0.6041, 0.0012, 0.6313], ["O", 0.5055, 0.3529, 0.2233], ["Sn", 0.0804, 0.6019, 0.7627], ["Sn", 0.5009, 0.7936, 0.1606], ["Sn", 0.1703, 0.9697, 0.4482], ["Sn", 0.3238, 0.999, 0.1987], ["O", 0.4865, 0.7296, 0.3293], ["O", 0.7083, 0.3217, 0.1437], ["O", 0.3656, 0.0393, 0.0228], ["Sn", 0.2018, 0.515, 0.4459], ["O", 0.12, 0.3617, 0.4816], ["Sn", 0.253, 0.4496, 0.9524], ["Sn", 0.6189, 0.4733, 0.1634], ["O", 0.2514, 0.4865, 0.1335], ["O", 0.2148, 0.9664, 0.8634], ["O", 0.3451, 0.3054, 0.0276], ["O", 0.4728, 0.6293, 0.7428], ["O", 0.5807, 0.4474, 0.4734], ["O", 0.6416, 0.31, 0.8173], ["O", 0.6676, 0.0418, 0.8641], ["O", 0.175, 0.1167, 0.3656], ["Sn", 0.6568, 0.0733, 0.4778], ["Sn", 0.0277, 0.2875, 0.8711], ["O", 0.4164, 0.4371, 0.8603], ["O", 0.8633, 0.9935, 0.9869], ["O", 0.3733, 0.1675, 0.2211], ["O", 0.9666, 0.1287, 0.2257], ["O", 0.7198, 0.0696, 0.1662], ["Zr", 0.5602, 0.1558, 0.2199], ["O", 0.585, 0.8906, 0.0308], ["Sn", 0.0079, 0.0051, 0.0915], ["Sn", 0.9791, 0.3906, 0.5931], ["O", 0.2972, 0.9055, 0.3482], ["O", 0.3365, 0.3897, 0.383], ["O", 0.2201, 0.4972, 0.7815], ["O", 0.8436, 0.7289, 0.3708], ["O", 0.1233, 0.0501, 0.6001], ["O", 0.8985, 0.9044, 0.199], ["O", 0.0523, 0.1301, 0.9647], ["Sn", 0.5069, 0.2986, 0.9352], ["O", 0.0845, 0.3998, 0.9994], ["O", 0.81, 0.117, 0.7172], ["Sn", 0.8721, 0.9041, 0.3754], ["O", 0.0734, 0.5527, 0.5917], ["Sn", 0.0752, 0.4523, 0.1658], ["O", 0.2394, 0.6632, 0.3627], ["O", 0.6924, 0.9097, 0.3998], ["O", 0.1791, 0.754, 0.7857], ["O", 0.5535, 0.1681, 0.0402], ["O", 0.2333, 0.8552, 0.5678], ["Sn", 0.747, 0.9082, 0.1006], ["Sn", 0.5008, 0.5965, 0.9218], ["Sn", 0.7123, 0.4977, 0.5677], ["Sn", 0.3504, 0.7525, 0.4541], ["O", 0.1747, 0.0396, 0.1193], ["Sn", 0.9586, 0.6821, 0.0056], ["O", 0.7445, 0.8347, 0.7427], ["O", 0.5245, 0.6245, 0.1035], ["O", 0.0316, 0.878, 0.4189], ["O", 0.1147, 0.6204, 0.9562], ["O", 0.3218, 0.5878, 0.5538], ["O", 0.0669, 0.8324, 0.0326], ["Sn", 0.7684, 0.6871, 0.838], ["O", 0.0656, 0.5275, 0.3276], ["O", 0.6734, 0.7871, 0.2075], ["Sn", 0.657, 0.7308, 0.3772], ["O", 0.6052, 0.7249, 0.8778], ["O", 0.7029, 0.1886, 0.3454]]}, "structure_after_r2scan": {"lattice_angstrom": [[11.871, 0.129, 0.126], [0.129, 11.115, 0.035], [0.126, 0.035, 11.492]], "sites_fractional": [["O", 0.4914, 0.9759, 0.2233], ["O", 0.7719, 0.5235, 0.9572], ["O", 0.8713, 0.2803, 0.9177], ["Sn", 0.2358, 0.7908, 0.973], ["O", 0.7366, 0.5545, 0.735], ["Zr", 0.5645, 0.8053, 0.6963], ["Sn", 0.1464, 0.9093, 0.7145], ["O", 0.5025, 0.1489, 0.4055], ["O", 0.3399, 0.659, 0.9278], ["O", 0.8066, 0.359, 0.6518], ["O", 0.9157, 0.3612, 0.2769], ["O", 0.815, 0.7718, 0.0083], ["O", 0.4728, 0.1499, 0.8197], ["O", 0.9787, 0.9566, 0.7377], ["O", 0.7098, 0.5505, 0.2798], ["Sn", 0.4806, 0.3122, 0.4812], ["Sn", 0.7818, 0.3991, 0.8302], ["Zr", 0.2359, 0.1196, 0.9522], ["O", 0.9465, 0.5845, 0.1393], ["Sn", 0.3288, 0.3416, 0.2161], ["O", 0.3322, 0.8249, 0.1208], ["Sn", 0.513, 0.0052, 0.932], ["Sn", 0.6312, 0.145, 0.7291], ["Sn", 0.0545, 0.2553, 0.3437], ["O", 0.6706, 0.6745, 0.5386], ["O", 0.9812, 0.4507, 0.7698], ["O", 0.3931, 0.3399, 0.6255], ["O", 0.9447, 0.2322, 0.4819], ["Sn", 0.8262, 0.9697, 0.8227], ["O", 0.5607, 0.4428, 0.9945], ["O", 0.6194, 0.2229, 0.5755], ["O", 0.845, 0.0219, 0.4963], ["Sn", 0.9483, 0.1035, 0.6105], ["O", 0.1989, 0.2685, 0.8477], ["O", 0.0158, 0.2406, 0.6966], ["O", 0.153, 0.3349, 0.2205], ["Zr", 0.8871, 0.5486, 0.3126], ["O", 0.9502, 0.6758, 0.8549], ["Sn", 0.813, 0.2261, 0.2258], ["O", 0.8667, 0.4961, 0.4827], ["O", 0.4698, 0.8929, 0.8064], ["Sn", 0.3725, 0.5017, 0.689], ["O", 0.4652, 0.8063, 0.5628], ["O", 0.6165, 0.9886, 0.6286], ["O", 0.5018, 0.355, 0.2219], ["Sn", 0.0763, 0.6001, 0.7532], ["Sn", 0.5046, 0.7975, 0.1669], ["Sn", 0.1625, 0.9662, 0.4444], ["Sn", 0.3223, 0.0005, 0.1996], ["O", 0.4922, 0.73, 0.3355], ["O", 0.7011, 0.3175, 0.1399], ["O", 0.3664, 0.0247, 0.0175], ["Sn", 0.1942, 0.523, 0.4451], ["O", 0.1117, 0.3676, 0.475], ["Sn", 0.2547, 0.4207, 0.9371], ["Sn", 0.617, 0.4757, 0.1557], ["O", 0.2805, 0.4837, 0.1102], ["O", 0.2278, 0.9584, 0.8576], ["O", 0.3378, 0.2759, 0.0156], ["O", 0.4887, 0.6146, 0.735], ["O", 0.5785, 0.4544, 0.4868], ["O", 0.6386, 0.3038, 0.8192], ["O", 0.6697, 0.0355, 0.866], ["O", 0.1603, 0.1167, 0.3548], ["Sn", 0.6599, 0.0712, 0.476], ["Sn", 0.0281, 0.2917, 0.8663], ["O", 0.4088, 0.4312, 0.8552], ["O", 0.8633, 0.0, 0.9899], ["O", 0.3727, 0.1696, 0.2258], ["O", 0.9627, 0.1416, 0.2168], ["O", 0.718, 0.0731, 0.1748], ["Zr", 0.5588, 0.1599, 0.2202], ["O", 0.5916, 0.8874, 0.0348], ["Sn", 0.0069, 0.0222, 0.0893], ["Sn", 0.9726, 0.3885, 0.5896], ["O", 0.3003, 0.9128, 0.356], ["O", 0.3347, 0.394, 0.3855], ["O", 0.2191, 0.5061, 0.7828], ["O", 0.8401, 0.7202, 0.3662], ["O", 0.116, 0.0471, 0.5955], ["O", 0.9011, 0.9052, 0.1958], ["O", 0.0606, 0.1335, 0.9593], ["Sn", 0.5009, 0.2888, 0.9317], ["O", 0.0902, 0.4163, 0.9914], ["O", 0.8086, 0.1124, 0.7155], ["Sn", 0.8749, 0.8956, 0.373], ["O", 0.0683, 0.5625, 0.5848], ["Sn", 0.1085, 0.5039, 0.1483], ["O", 0.2507, 0.6641, 0.3563], ["O", 0.6969, 0.9113, 0.3928], ["O", 0.1559, 0.7511, 0.7989], ["O", 0.5476, 0.1588, 0.0411], ["O", 0.2229, 0.8447, 0.5664], ["Sn", 0.7479, 0.9119, 0.1052], ["Sn", 0.4962, 0.599, 0.9199], ["Sn", 0.7142, 0.4989, 0.5711], ["Sn", 0.3531, 0.7526, 0.4557], ["O", 0.1776, 0.0477, 0.1173], ["Sn", 0.975, 0.7167, 0.0247], ["O", 0.7628, 0.8219, 0.7557], ["O", 0.5239, 0.6288, 0.1021], ["O", 0.033, 0.8723, 0.4052], ["O", 0.1349, 0.65, 0.0349], ["O", 0.3094, 0.5924, 0.5573], ["O", 0.0705, 0.8651, 0.0199], ["Sn", 0.7708, 0.675, 0.8621], ["O", 0.0667, 0.545, 0.3167], ["O", 0.6737, 0.7845, 0.2074], ["Sn", 0.6606, 0.7272, 0.3747], ["O", 0.6082, 0.7177, 0.8739], ["O", 0.7004, 0.1978, 0.3523]]}, "run_times": ["r²SCAN and HSE06 on the channel's crystal in our DFT code (8 atoms): 41 s on 16 vCPUs (AMD EPYC).", "melt, quench and vibrations of the glass with PET-MAD, 6 runs (111 atoms): 1,731 to 2,697 s each on 4 vCPUs (AMD EPYC).", "r²SCAN relaxation of the glass in our DFT code, 6 runs (111 atoms): 116 to 517 s each on 16 vCPUs (AMD EPYC, Intel Xeon).", "levels of the glass in our DFT code, once with HSE06 and twice with dielectric-dependent PBE0, 6 runs (111 atoms): 345 to 764 s each on 16 vCPUs (AMD EPYC, Intel Xeon).", "melt and quench of the insulator on the channel with PET-MAD, 10 runs (238 atoms): 561 to 1,138 s each on 16 vCPUs (AMD EPYC, Intel Xeon).", "r²SCAN relaxation of the stack in our DFT code, 10 runs (238 atoms): 282 to 430 s each on 16 vCPUs (AMD EPYC, Intel Xeon)."]}